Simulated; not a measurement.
{"molecule": "RuI(CO)3", "what": "The cross section and rate for the ionisation of tricarbonyliodoruthenium by electrons, with its polarisability, in the gas", "formula": "C3IO3Ru", "ligands": {"CO": "carbonyl"}, "about": "Each species is calculated as one molecule in vacuum, in its lowest form found. Molecules are chosen to fill series, and some have never been made.", "series": ["The ions of MI(CO)3, in the gas", "The ions of Ru(CO)3X, in the gas", "The ions of RuIₙ(CO)3, in the gas", "The ions of RuI(CO)ₙ, in the gas"], "method": {"structure": "The lowest form found of the neutral, a doublet, from starts that the learned potential OrbMol-v2 proposed. It was relaxed in ωB97X-D3(BJ), in PySCF.", "cross_section": "The binary-encounter-Bethe (BEB) model of Kim and Rudd (Phys. Rev. A 50, 3954), a formula with no fitted constant, on the binding and kinetic energies of Hartree–Fock orbitals from PySCF 2.15.1. Those are in def2-TZVP. The level with the largest share (91%) of the orbital that ωB97X-D3(BJ)'s ion lacks is moved to ωB97M-V's vertical ionisation energy, as is any that lies above that, and the others keep Hartree–Fock's energies, which are often too deep. The rates depend strongly on those levels, so they're rougher than the peak. It's the total over all the ions that a collision gives, but leaves out excitation followed by autoionisation. Orbitals of like energies are listed together. Atoms beyond Ne have that basis uncontracted, and SBKJC core potentials, after Huo and Kim (Chem. Phys. Lett. 319, 576). Ionisation from those cores is left out.", "on_G₀W₀'s_levels": "The same sum, on ωB97X-D3(BJ)'s orbitals in that basis, with their binding energies from PySCF's G₀W₀ (density-fitted, by analytic continuation), and with no level moved. Each estimates a band of the photoelectron spectrum, without spin–orbit coupling, though beyond about 20 eV a real band often breaks up into satellites. Levels that DFT puts deeper than 40 eV only keep DFT's energies, and are marked so. A level's make-up is Löwdin's, in the free atoms' orbitals. Each spin has levels of its own, which only roughly stand for the ion's multiplets.", "dipole_and_polarisability": "ωB97M-V without its VV10 term, in PySCF, with all electrons in x2c-TZVPPall and diffuse functions. The polarisability is the electronic part alone, from the dipole in small static fields."}, "checks_against_measurements": ["On 1 measured peak cross section of a transition metal's compound, BEB on Hartree–Fock's levels is off by 0.30 Å² (2.0%), but that is too few to judge. BEB on G₀W₀'s levels is off by 9.7%.", "The rates, and the cross sections away from the peak, aren't checked.", "On 23 measured first photoelectron bands of transition metals' compounds (mostly closed shells), G₀W₀ is off by a mean of 0.25 eV (2.6%) and at most 0.7 eV, which passes the limit of 5% that was set beforehand. Their deeper levels aren't checked.", "On 16 measured polarisabilities (of hydrides, halides, three metallocenes and OsO4), ωB97M-V is off by a mean of 0.31 Å³ (3.6%), which passes the limit of 6% that was set beforehand, as do its trends. It had no case like this one, so this counts as unchecked."], "vertical_ionisation_energy_eV": {"ωB97M-V": 8.46, "PBE0-D3(BJ)": 8.46, "r²SCAN-D4": 8.46, "B2GP-PLYP-D3(BJ)": 8.5, "CCSD(T)": 8.45}, "Hartree–Fock_orbitals_[binding_eV,kinetic_eV,electrons]": [[9.0, 19.0, 3, "moved to the ionisation energy"], [9.1, 17.6, 1], [10.4, 18.8, 2], [11.7, 63.3, 1], [12.1, 57.1, 3], [12.4, 61.5, 2], [13.0, 60.5, 1], [17.3, 50.8, 2], [18.3, 53.3, 8], [18.7, 51.6, 6], [19.7, 50.3, 2], [22.7, 59.8, 2], [22.7, 71.7, 2], [22.8, 47.3, 2], [23.4, 39.5, 2], [42.1, 78.1, 6], [59.1, 60.6, 1], [60.5, 59.3, 2], [62.1, 59.5, 3], [88.4, 37.1, 2], [310.6, 436.2, 6], [563.0, 794.4, 6]], "BEB_cross_section_Å²": {"10 eV": 0.734, "12 eV": 2.0, "15 eV": 4.2, "20 eV": 7.26, "30 eV": 12.3, "50 eV": 16.4, "70 eV": 17.4, "100 eV": 17.1, "200 eV": 13.9, "500 eV": 8.37, "1000 eV": 5.14}, "its_peak": {"eV": 76, "Å²": 17.4}, "BEB_rate_coefficient_for_Maxwellian_electrons_m³_per_s": {"kT = 2 eV": {"value": 9.7e-16, "with_the_methods'_highest_and_lowest_ionisation_energies": [9.5e-16, 9.7e-16]}, "kT = 3 eV": {"value": 5.9e-15, "with_the_methods'_highest_and_lowest_ionisation_energies": [5.8e-15, 5.9e-15]}, "kT = 5 eV": {"value": 3e-14, "with_the_methods'_highest_and_lowest_ionisation_energies": [3e-14, 3e-14]}, "kT = 10 eV": {"value": 1.3e-13, "with_the_methods'_highest_and_lowest_ionisation_energies": [1.3e-13, 1.3e-13]}}, "on_G₀W₀'s_levels": {"G₀W₀_levels_[binding_eV,kinetic_eV,electrons,make-up]": [[8.6, 25.8, 1, "77% I 5p"], [8.7, 21.6, 3, "86% I 5p"], [9.9, 34.0, 1, "50% I 5p, 33% Ru 4d"], [9.9, 62.7, 1, "84% Ru 4d"], [10.1, 21.1, 1, "78% I 5p"], [10.2, 48.6, 2, "61% Ru 4d, 24% I 5p"], [10.3, 63.6, 1, "85% Ru 4d"], [10.6, 54.7, 2, "70% Ru 4d"], [11.0, 58.2, 1, "68% Ru 4d, 20% O 2p"], [15.1, 51.7, 2, "40% C 2s, 29% C 2p"], [16.3, 54.1, 6, "55% O 2p, 27% C 2p"], [17.0, 53.5, 9, "59% O 2p, 29% C 2p"], [17.3, 56.9, 1, "37% O 2p"], [19.6, 69.9, 4, "51% O 2p, 20% C 2s"], [19.9, 61.2, 2, "36% O 2p, 25% C 2s"], [20.2, 13.1, 2, "84% I 5s"], [35.7, 79.3, 6, "57% O 2s"], [53.8, 60.1, 3, "98% Ru 4p", "DFT's"], [54.7, 60.1, 3, "98% Ru 4p", "DFT's"], [77.7, 37.4, 2, "95% Ru 4s", "DFT's"], [283.9, 435.3, 6, "99% C 1s", "DFT's"], [526.2, 793.7, 6, "100% O 1s", "DFT's"]], "BEB_cross_section_Å²": {"10 eV": 0.634, "12 eV": 2.32, "15 eV": 4.72, "20 eV": 8.54, "30 eV": 14.5, "50 eV": 19.0, "70 eV": 20.1, "100 eV": 19.6, "200 eV": 15.8, "500 eV": 9.49, "1000 eV": 5.81}, "its_peak": {"eV": 74, "Å²": 20.1}, "BEB_rate_coefficient_for_Maxwellian_electrons_m³_per_s": {"kT = 2 eV": 1e-15, "kT = 3 eV": 6.6e-15, "kT = 5 eV": 3.5e-14, "kT = 10 eV": 1.5e-13}, "agreement": "Its first level, at 8.60 eV, is 1% below ωB97M-V's vertical ionisation energy without its spin–orbit shift. Its peak is 15% above that on Hartree–Fock's levels, and its rate at kT = 3 eV is 12% above theirs."}, "in_ωB97M-V": {"dipole_moment_D": 3.16, "mean_polarisability_Å³": 17.9}, "atoms_in_ωB97X-D3(BJ)_Å": "Ru 0.000 0.000 0.000; I -0.537 2.350 1.074; C 1.793 0.169 0.794; O 2.815 0.282 1.258; C 0.385 -1.679 -0.775; O 0.617 -2.690 -1.244; C -1.838 0.024 -0.702; O -2.896 0.055 -1.095", "run_times": ["ωB97X-D3(BJ) relaxations of a neutral species, with its vibrations, and its single points in four functionals and with spin–orbit coupling, and its ions at that structure, its Hartree–Fock orbitals and its dipole in small fields, in PySCF (8 atoms): 2,631 s on 8 vCPUs (Intel Xeon).", "ωB97X-D3(BJ) single points of a neutral and its cation, with the neutral's Hartree–Fock orbitals and G0W0 levels, in PySCF (8 atoms): 187 s on 8 vCPUs (Intel Xeon)."]}